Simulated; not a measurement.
{"material": "amorphous SiO₂/largely crystalline HfO₂ with an oxide layer of 75% Zr and 25% Nd", "family": "dipole layers between amorphous silica and largely crystalline hafnia", "design": {"dopant": "Zr", "codopant": "Nd", "share": 25}, "added_cations_1e14_per_cm2": {"Nd": 1.81, "Zr": 5.44}, "method": "Learned potentials made this structure. NEP89 quenched the two films, and PET-MAD relaxed them, and then, with every mass set to 25 u, melted the middle of the stack at 5000 K, held it at 3200 K for 4.5 ps, cooled it to 1400 K in 9 ps and then to 100 K, and relaxed it. r²SCAN in our DFT code at 500 eV (PAW, Γ point, dipole correction) then relaxed it for up to 12 steps, towards 0.12 eV/Å. Atoms tagged 0 stayed where the potentials put them, and those tagged 2 moved as one body. The undoped stacks' and crystalline oxides' values were calculated beforehand in our DFT code, with the same PAW files. A threshold shift is the vacuum step of a blank, which is the same stack with a layer of HfO₂, less this stack's. The learned potential is poor for open 4f shells, so it melted La in place of Nd, and only the DFT relaxation tells the two apart. There Nd is trivalent, with its 4f electrons held in the core, so their levels are left out of the gap.", "check_against_measurements": "This method missed its check: for six elements, differences between mean shifts were 0.32 V off, where 0.25 was allowed and predicting no change gives 0.44. That supports a large change's direction, and not its size. The other quantities are unchecked. No measured shift was compared for Nd. No measured shift was compared for Zr.", "limits": "There is no silicon channel, gate metal or fixed charge, and the layer was put at the interface by hand. The potentials have no explicit long-range electrostatics. PET-MAD's energies favour large dipoles more than r²SCAN's do, so it probably exaggerates differences between layers. The slab's free faces can set its gap. The melt's height is fixed by an assumed volume for each oxide, which the added thickness mostly repeats.", "note": "This is one small glass. Its step scatters from glass to glass by 0.6 to 1.2 V, depending on the layer, so only the mean of many is a prediction. A state's shares are as our DFT code divides it among the atoms, and another division would give other shares.", "caution": "Some of these results are doubtful; see the notes after them.", "zero_of_the_shifts": "The blank only adds HfO₂ to HfO₂, which should shift nothing, yet its vacuum step lies 0.26 ± 0.05 V from that of the stack with no layer, for an unknown cause. So the zero of these shifts is unsure by about that much, and those from the blank were mostly more negative than the measured ones. This layer's mean shift is negative from the blank and positive from the stack with no layer, so the calculation doesn't show which way it moves a threshold.", "threshold_shift_of_all_cells_V": {"mean": -0.208, "standard_error": 0.073, "cells": 128, "mean_from_the_stack_with_no_layer": 0.056}, "r2SCAN": {"vacuum_step_hafnia_less_silica_eV": -0.421, "slab_gap_eV": 3.276, "highest_filled_state_shares": {"O": 0.95, "Si": 0.0, "Hf": 0.05, "Zr": 0.0, "Nd": 0.0}, "lowest_empty_state_shares": {"O": 0.35, "Si": 0.01, "Hf": 0.06, "Zr": 0.55, "Nd": 0.03}, "threshold_shift_V": -1.281, "largest_force_left_eV_per_angstrom": 0.084, "dopants": {"Nd": {"effective_coordination_number": 5.59, "oxygen_bond_angstrom": 2.443, "share_of_its_oxygens_on_Si": 0.55, "share_of_its_oxygens_on_Hf": 0.45}, "Zr": {"effective_coordination_number": 4.97, "oxygen_bond_angstrom": 2.046, "share_of_its_oxygens_on_Si": 0.24, "share_of_its_oxygens_on_Hf": 0.64}}, "Si_O_Si_bridges": 43, "oxygens_on_one_Si": 10, "O_O_bonds": 0}, "structure_from_the_learned_potentials": {"cell_angstrom": [10.5, 10.5, 29.0], "elements": "O O O O O Si Si Si Si O Si Si O O O O O O O O Si Si O O Si Si O O O O Si O O Si Si O O Si O O Si Si Si Si O Si O O O O O O Si Si O O O Si O O O O O Si O O O O O Si O O Hf O Hf Hf Hf Hf O O O O O O O O O O O Hf O O O O O O O O O O O O O O Hf Hf Hf O O O O O Hf Hf Hf O O O O O Hf Hf Hf Hf Hf Hf O Hf O Hf Hf O O O O O Hf Hf O O Hf O O O O Zr O O Zr O O Zr O O O O Zr O Nd Zr Zr Nd O O O O O", "tags": "01101001111001001110010101100011110000111111101110000111000000000011100122111121112121122122212112121221121221212121121212212222112211112122211211111111111111111111111", "positions_angstrom": [[1.5, 6.109, 8.536], [0.227, 1.157, 11.431], [1.234, 8.794, 12.37], [9.453, 1.032, 5.209], [9.976, 8.982, 16.962], [4.208, 8.184, 6.214], [9.647, 2.476, 6.004], [10.111, 6.016, 13.951], [0.636, 7.472, 11.632], [4.853, 0.026, 11.217], [8.072, 4.785, 9.4], [3.072, 6.487, 8.403], [7.533, 4.379, 7.906], [9.955, 6.799, 12.519], [8.498, 3.562, 5.591], [2.8, 2.696, 7.528], [2.327, 1.633, 9.925], [1.711, 3.008, 12.379], [3.704, 8.218, 11.242], [9.347, 2.106, 7.567], [7.524, 4.675, 6.319], [1.048, 3.265, 13.889], [7.769, 8.031, 7.648], [2.484, 0.611, 12.444], [6.704, 9.218, 7.678], [0.029, 6.642, 8.844], [9.085, 9.563, 12.012], [3.265, 4.152, 5.444], [8.193, 6.123, 5.935], [9.105, 8.671, 5.408], [1.736, 1.656, 11.451], [6.242, 9.573, 16.412], [9.109, 0.372, 9.68], [7.265, 2.446, 11.061], [9.963, 10.041, 5.721], [0.976, 9.902, 5.201], [5.645, 8.907, 6.493], [2.952, 1.328, 8.393], [6.483, 1.536, 9.985], [1.495, 9.939, 14.722], [3.43, 6.614, 11.398], [4.691, 9.166, 12.054], [9.331, 0.445, 11.249], [2.154, 9.767, 13.255], [9.56, 5.426, 9.233], [2.338, 2.895, 5.972], [8.16, 1.376, 11.958], [3.723, 6.216, 9.873], [7.158, 5.717, 10.327], [3.351, 7.867, 7.567], [0.69, 3.065, 5.84], [9.98, 10.101, 7.343], [4.397, 5.188, 6.082], [5.502, 0.279, 9.753], [6.028, 9.346, 9.179], [4.303, 5.971, 12.606], [5.934, 4.643, 5.879], [2.359, 10.478, 5.816], [3.961, 5.355, 7.65], [3.424, 9.337, 5.394], [2.252, 0.192, 7.448], [2.692, 1.472, 5.222], [4.458, 0.77, 8.657], [8.807, 7.499, 6.541], [10.143, 7.243, 7.404], [4.354, 6.725, 5.467], [0.128, 7.695, 10.106], [6.364, 3.241, 12.142], [8.276, 3.384, 10.24], [9.003, 0.622, 8.124], [7.481, 0.161, 7.695], [1.849, 6.4, 11.68], [4.018, 4.956, 23.37], [5.168, 3.205, 23.795], [8.484, 7.959, 19.838], [5.509, 3.264, 18.712], [1.25, 8.352, 15.983], [8.09, 8.598, 16.299], [10.418, 3.215, 23.799], [1.585, 10.263, 20.093], [6.509, 1.466, 18.19], [1.521, 3.219, 20.14], [2.726, 3.213, 23.746], [9.396, 2.999, 19.558], [5.488, 4.956, 21.981], [9.343, 9.894, 19.756], [6.045, 4.698, 14.522], [5.487, 8.458, 21.978], [10.414, 10.214, 23.794], [5.769, 10.05, 18.49], [7.972, 10.212, 23.744], [8.014, 8.462, 21.787], [5.489, 1.459, 21.976], [3.87, 2.325, 17.807], [2.723, 10.21, 23.741], [1.472, 4.854, 18.117], [5.207, 6.907, 16.184], [2.767, 1.465, 21.786], [4.036, 10.496, 19.43], [2.765, 8.463, 21.782], [10.291, 2.332, 14.271], [5.165, 10.208, 23.791], [5.162, 6.706, 23.794], [1.767, 8.738, 17.935], [6.0, 6.599, 18.153], [1.353, 10.214, 22.268], [2.768, 1.645, 19.613], [8.016, 4.96, 21.789], [10.414, 6.711, 23.795], [4.664, 8.164, 18.627], [7.971, 6.715, 23.744], [7.341, 8.53, 18.268], [6.606, 3.209, 22.269], [8.111, 1.502, 19.64], [1.356, 3.215, 22.27], [2.069, 3.059, 15.132], [7.84, 6.617, 16.773], [8.018, 1.464, 21.788], [6.788, 10.276, 20.162], [7.975, 3.212, 23.746], [2.755, 4.891, 19.658], [4.015, 8.458, 23.367], [9.266, 8.461, 23.372], [10.091, 4.558, 18.615], [6.602, 6.708, 22.27], [9.269, 4.961, 23.373], [2.721, 6.713, 23.737], [4.021, 1.458, 23.37], [2.116, 6.792, 20.088], [2.995, 1.57, 16.255], [6.604, 10.21, 22.269], [0.237, 8.463, 21.982], [4.045, 3.183, 20.096], [6.801, 3.031, 20.165], [6.526, 4.581, 17.551], [6.794, 6.79, 20.051], [9.269, 1.464, 23.373], [2.931, 8.61, 19.611], [0.239, 1.467, 21.983], [2.766, 4.958, 21.784], [1.351, 6.712, 22.266], [9.545, 6.396, 19.276], [10.489, 7.073, 15.114], [0.237, 4.962, 21.98], [8.658, 5.338, 14.119], [0.253, 10.254, 18.424], [2.889, 7.454, 15.34], [3.781, 9.304, 13.482], [4.674, 8.723, 15.447], [1.588, 1.235, 17.781], [6.091, 0.492, 13.751], [7.624, 9.76, 13.401], [9.266, 1.058, 17.722], [7.49, 2.654, 15.388], [9.348, 3.925, 16.794], [8.61, 10.442, 15.087], [9.172, 1.769, 15.854], [4.451, 2.552, 15.14], [3.84, 5.217, 15.087], [6.024, 2.452, 14.048], [7.696, 4.809, 15.898], [6.777, 6.027, 12.508], [7.538, 8.062, 14.434], [4.47, 5.302, 18.663], [6.098, 8.506, 12.426], [3.688, 10.182, 16.305], [0.769, 4.876, 13.906]]}, "structure_after_r2SCAN": {"cell_angstrom": [10.5, 10.5, 29.0], "elements": "O O O O O Si Si Si Si O Si Si O O O O O O O O Si Si O O Si Si O O O O Si O O Si Si O O Si O O Si Si Si Si O Si O O O O O O Si Si O O O Si O O O O O Si O O O O O Si O O Hf O Hf Hf Hf Hf O O O O O O O O O O O Hf O O O O O O O O O O O O O O Hf Hf Hf O O O O O Hf Hf Hf O O O O O Hf Hf Hf Hf Hf Hf O Hf O Hf Hf O O O O O Hf Hf O O Hf O O O O Zr O O Zr O O Zr O O O O Zr O Nd Zr Zr Nd O O O O O", "tags": "01101001111001001110010101100011110000111111101110000111000000000011100122111121112121122122212112121221121221212121121212212222112211112122211211111111111111111111111", "positions_angstrom": [[1.5, 6.109, 8.536], [0.264, 1.158, 11.438], [1.25, 8.849, 12.269], [9.453, 1.032, 5.209], [10.037, 8.932, 16.851], [4.208, 8.184, 6.214], [9.647, 2.476, 6.004], [10.084, 5.994, 13.831], [0.645, 7.515, 11.574], [4.851, 0.027, 11.192], [8.086, 4.791, 9.398], [3.072, 6.487, 8.403], [7.533, 4.379, 7.906], [9.96, 6.843, 12.444], [8.498, 3.562, 5.591], [2.8, 2.696, 7.528], [2.34, 1.62, 9.915], [1.772, 3.039, 12.32], [3.709, 8.222, 11.153], [9.347, 2.106, 7.567], [7.524, 4.675, 6.319], [1.096, 3.28, 13.826], [7.769, 8.031, 7.648], [2.516, 0.641, 12.469], [6.704, 9.218, 7.678], [0.032, 6.644, 8.836], [9.104, 9.567, 11.947], [3.265, 4.152, 5.444], [8.193, 6.123, 5.935], [9.105, 8.671, 5.408], [1.77, 1.663, 11.443], [6.3, 9.428, 16.23], [9.139, 0.401, 9.671], [7.289, 2.441, 11.0], [9.963, 10.041, 5.721], [0.976, 9.902, 5.201], [5.645, 8.907, 6.493], [2.952, 1.328, 8.393], [6.531, 1.492, 9.941], [1.489, 9.857, 14.674], [3.432, 6.625, 11.363], [4.689, 9.15, 11.996], [9.364, 0.469, 11.239], [2.167, 9.763, 13.215], [9.574, 5.424, 9.221], [2.338, 2.895, 5.972], [8.193, 1.41, 11.934], [3.731, 6.179, 9.857], [7.192, 5.717, 10.339], [3.351, 7.867, 7.567], [0.69, 3.065, 5.84], [9.98, 10.101, 7.343], [4.397, 5.188, 6.082], [5.509, 0.27, 9.736], [6.026, 9.33, 9.172], [4.314, 5.99, 12.57], [5.934, 4.643, 5.879], [2.359, 10.478, 5.816], [3.961, 5.355, 7.65], [3.424, 9.337, 5.394], [2.252, 0.192, 7.448], [2.692, 1.472, 5.222], [4.458, 0.77, 8.657], [8.807, 7.499, 6.541], [10.143, 7.243, 7.404], [4.354, 6.725, 5.467], [0.136, 7.734, 10.053], [6.332, 3.235, 12.021], [8.308, 3.372, 10.19], [9.003, 0.622, 8.124], [7.481, 0.161, 7.695], [1.852, 6.435, 11.647], [4.191, 4.856, 23.206], [5.341, 3.105, 23.63], [8.602, 7.907, 19.661], [5.637, 3.162, 18.57], [1.264, 8.228, 15.884], [8.18, 8.495, 16.134], [10.591, 3.115, 23.634], [1.735, 10.172, 19.93], [6.657, 1.368, 18.015], [1.676, 3.112, 19.974], [2.899, 3.113, 23.581], [9.532, 2.932, 19.37], [5.662, 4.856, 21.816], [9.492, 9.836, 19.62], [6.09, 4.651, 14.376], [5.661, 8.358, 21.814], [10.588, 10.114, 23.629], [5.902, 9.976, 18.333], [8.146, 10.112, 23.58], [8.188, 8.362, 21.622], [5.662, 1.36, 21.811], [4.019, 2.199, 17.658], [2.896, 10.11, 23.577], [1.567, 4.774, 17.967], [5.22, 6.781, 16.034], [2.94, 1.365, 21.622], [4.18, 10.39, 19.285], [2.939, 8.364, 21.617], [10.396, 2.266, 14.184], [5.338, 10.108, 23.627], [5.336, 6.606, 23.629], [1.861, 8.643, 17.787], [6.095, 6.503, 18.002], [1.527, 10.115, 22.104], [2.915, 1.547, 19.467], [8.19, 4.861, 21.625], [10.587, 6.611, 23.63], [4.765, 8.08, 18.418], [8.145, 6.615, 23.58], [7.466, 8.476, 18.091], [6.78, 3.109, 22.104], [8.263, 1.425, 19.48], [1.53, 3.115, 22.106], [2.138, 3.15, 15.057], [7.865, 6.531, 16.597], [8.191, 1.364, 21.623], [6.941, 10.165, 19.99], [8.148, 3.112, 23.581], [2.879, 4.793, 19.5], [4.189, 8.358, 23.203], [9.439, 8.361, 23.208], [10.18, 4.5, 18.418], [6.776, 6.608, 22.105], [9.442, 4.861, 23.209], [2.895, 6.613, 23.573], [4.194, 1.358, 23.205], [2.266, 6.696, 19.925], [3.055, 1.552, 16.127], [6.778, 10.11, 22.104], [0.411, 8.364, 21.818], [4.193, 3.086, 19.942], [6.95, 2.928, 19.998], [6.648, 4.486, 17.419], [6.928, 6.719, 19.869], [9.443, 1.364, 23.209], [3.056, 8.522, 19.447], [0.412, 1.367, 21.818], [2.94, 4.858, 21.62], [1.525, 6.612, 22.101], [9.665, 6.355, 19.064], [10.418, 7.007, 15.046], [0.411, 4.862, 21.816], [8.642, 5.282, 13.928], [0.38, 10.186, 18.281], [2.884, 7.352, 15.192], [3.778, 9.256, 13.413], [4.669, 8.62, 15.375], [1.693, 1.178, 17.637], [6.095, 0.448, 13.639], [7.628, 9.714, 13.313], [9.391, 0.996, 17.577], [7.546, 2.584, 15.215], [9.424, 3.852, 16.604], [8.644, 10.364, 14.972], [9.228, 1.708, 15.733], [4.484, 2.561, 15.0], [3.895, 5.164, 14.9], [6.047, 2.413, 13.908], [7.736, 4.715, 15.742], [6.783, 6.064, 12.509], [7.616, 7.957, 14.252], [4.587, 5.197, 18.507], [6.082, 8.458, 12.352], [3.744, 10.169, 16.143], [0.746, 4.87, 13.788]]}, "notes_on_the_results": {"known_limit": "Where our DFT code holds a lanthanide's 4f shell in the core, it uses pslibrary's PAW files with an added f projector. That projector was set by agreement with VASP, so a repeat in VASP isn't wholly independent. "}, "run_times": ["melt and quench of 2 cells with the learned potential PET-MAD, 64 runs (167 atoms): 2,151 to 5,577 s each on 4 vCPUs (AMD EPYC, Intel Xeon).", "r²SCAN relaxation in our DFT code, 128 runs (167 atoms): 138 to 775 s each on 16 vCPUs (AMD EPYC, Intel Xeon).", "HSE06 single point in our DFT code, 4 runs (167 atoms): 468 to 963 s each on 16 vCPUs (AMD EPYC, Intel Xeon)."]}